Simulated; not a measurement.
{"step": "HCOOH* → COOH* + H*", "covered_by": "CO*, 6 in the cell, or 6.0 a nm²", "face": "Rh(111)", "about": "Part of a network of reactions for the thermal atomic layer deposition of Rh on itself. The slab was cut from the crystal at rev-vdW-DF2's lattice (a = 3.811 Å), and is 6.6 Å thick, with its lowest 50% of atoms held. In rev-vdW-DF2's tests of this slab with Cl, CO and an adatom, a finer k-mesh than the energies' moved an energy of adsorption by up to 0.01 eV (0.6%), a wider cell (where the site was the same) by 0.04 eV (2.1%), and more held layers by 0.06 eV (3.0%), where the percentages are of those energies' mean size. The clean slab has no moment in rev-vdW-DF2, but r²SCAN+rVV10 has a magnetic state that is 3 meV an atom lower, which isn't used.", "method": "Plane-wave PAW DFT in our DFT code. rev-vdW-DF2 made the structures and vibrations, from starts that learned potentials proposed, and r²SCAN+rVV10, optB88-vdW and RPBE are single points on those structures. optB88-vdW is close kin to rev-vdW-DF2, so their agreement shows little. RPBE has no dispersion, so it binds large fragments too weakly, to the slab and to each other. A star marks what is adsorbed. Energies are electronic, with no zero-point energy unless they say so. PET-MAD ran with D3 dispersion. The slab is Rh64, with its lowest 32 atoms held, in a cell of 1.01 nm² by 25 Å, with a dipole correction. Its k-mesh is 2×2 shifted for structures and 3×3 shifted for energies, which are extrapolated from a Gaussian smearing of 0.2 eV. Each energy had a search for lower electronic states. rev-vdW-DF2's also tested for a magnet, and the other methods have spin only where it found one. In a bond or a structure the slab's atoms are marked (s) and the layer's (l), and z is from the slab's highest atom under the layer alone. Atoms count as bonded within 1.22 times the sum of their covalent radii plus 0.1 Å, and hollows of different stacking aren't told apart. Wavenumbers are with the slab held still, so by the reduced mass the stretch of a bond to one of its atoms is too low, by up to about half where that atom is much the lighter. The layer is held still too, so the stretch of a heavy atom's bond to one of its light atoms can be several times too low. The layer's copies are spectators, and whatever the equation names is added to them. Every structure has that same count, which stay whole on the slab but are arranged anew, and its energy is taken against the layer alone, as its own search arranged it, which needn't be the lowest way. What is added can squeeze the spectators into the rest of a small cell, which can cost more than on a wide face at this coverage. Only a metal atom that is added, bare or in a complex, may bond to spectators, and not if one of its ligands is their like. Any other bond to one counts as another species, and so as another step. Whether such a layer would form, or last at a process's temperature, isn't tested here. Each reactant and product is at its lowest found, in a cell of its own with the whole layer.", "the_layer_alone_in_rev-vdW-DF2": {"copies_by_their_bonds": {"C to 3 Rh": 6}}, "search": "The learned potential PET-MAD began 18 scans and 40 guesses with the bonds half made, tried tops in 112 further arrangements of the spectators, and refined the lowest. DFT tried 3 of its lowest paths, and a lower one may exist. Moves between sites, of the spectators too, are taken to be faster than the step.", "known_errors": ["Against 15 barriers of small molecules on Ru, Rh, Ir and NiAl, derived from measurements (three are those of functionals that match molecular beams, one of them RPBE), the mean absolute error was 0.41 eV (46% of the mean size) in rev-vdW-DF2, 0.50 (55%) in r²SCAN+rVV10, 0.35 (39%) in optB88-vdW and 0.16 (18%) in RPBE. On average rev-vdW-DF2 put the 7 from the gas 0.56 eV (77%) too low, the 5 splittings on the surface 0.29 eV (31%) too low and the 3 recombinations 0.28 eV (22%) too high. In rev-vdW-DF2, 29 differences between them of over 0.2 eV (0.87 on average) were 58% off, and 86% had the right sign. So rev-vdW-DF2 missed our pass mark (0.2 eV and 25%, with differences under 50% off and 85% right in sign). RPBE met it. Trends between faces are barely tested. No measured case had a halogen, a precursor or a large ligand, or was on Mo or a silicide.", "That check is of clean faces. Among spectators only two values were checked, water's binding among O on Ru and CO's barrier to burning among O on Rh (with 0.44 of a layer, against the measured 0.5), and the mean absolute error was 0.18 eV (20% of the mean size) in rev-vdW-DF2, 0.33 (37%) in r²SCAN+rVV10, 0.18 (21%) in optB88-vdW and 0.27 (30%) in RPBE. These are too few for a pass.", "A lower arrangement may exist. A fragment that is no step's reactant has seldom had such a start.", "Of 161 random states and tops on covered faces, a search twice as long from another seed found one lower by over 0.1 eV for 29 (18%), by 1.12 eV at most, and only a higher one for 25. It found one for 1 of the 2 that had none.", "In 14 random cases with no spin in the narrower cells, VASP's r²SCAN+rVV10 gave the saddles' heights over their two ends within 0.008 eV of this program's on average (1.0% of their mean size), and 0.04 eV at worst."], "outcome": "The top is a saddle that was converged on DFT's forces, with a negative curvature along its mode. DFT relaxations from its two sides gave the structures before and after it. Those could stop at 0.05 eV/Å, so either may be a shelf and no true minimum.", "top_above_the_reactants_eV": {"covered": {"rev-vdW-DF2": 0.55, "r²SCAN+rVV10": 0.49, "optB88-vdW": 0.62, "RPBE": 0.77, "range": "0.28 eV, 46% of their mean size (0.13 eV without RPBE)"}}, "top_above_the_free_molecule_eV": {"covered": {"rev-vdW-DF2": -0.45, "r²SCAN+rVV10": -0.73, "optB88-vdW": -0.44, "RPBE": 0.56, "range": "1.29 eV, 237% of their mean size (0.29 eV without RPBE)", "signs": "differ, but only by RPBE's"}, "clean": {"rev-vdW-DF2": -0.28, "r²SCAN+rVV10": -0.53, "optB88-vdW": -0.28, "RPBE": 0.53}}, "top_above_the_products_eV": {"covered": {"rev-vdW-DF2": 0.92, "r²SCAN+rVV10": 1.01, "optB88-vdW": 0.93, "RPBE": 0.93, "range": "0.09 eV, 9% of their mean size (0.09 eV without RPBE)"}, "clean": {"rev-vdW-DF2": 1.05, "r²SCAN+rVV10": 1.15, "optB88-vdW": 1.0, "RPBE": 1.03}}, "reaction_energy_eV": {"covered": {"rev-vdW-DF2": -0.37, "r²SCAN+rVV10": -0.52, "optB88-vdW": -0.31, "RPBE": -0.16, "range": "0.36 eV, 106% of their mean size (0.21 eV without RPBE)", "signs": "agree"}}, "rise_of_the_top_from_the_clean_face_eV": {"rev-vdW-DF2": -0.16, "r²SCAN+rVV10": -0.21, "optB88-vdW": -0.17, "RPBE": 0.02, "range": "0.23 eV, 164% of their mean size (0.05 eV without RPBE)", "signs": "too near zero to tell"}, "rates": {"about": "By transition-state theory, at kT/h over the highest in free energy of the top and the two sides, with no tunnelling, diffusion or count of equivalent paths. Where two fragments meet, a constant is per site, and is to be multiplied by both coverages. The adsorbate's atoms vibrate harmonically on a rigid slab, with imaginary modes and those under 50 cm⁻¹ raised to that, which understates the entropy of what is loosely bound. They leave out the layer's own vibrations and the entropy of its arrangements.", "°C": [200, 300, 400], "forward": {"rev-vdW-DF2_zero_point_change_to_the_top_eV": -0.12, "rev-vdW-DF2_prefactor_over_the_top_at_300_°C_per_s": "3.4e+11", "log10_rate_constant_per_s": {"rev-vdW-DF2": [7.0, 7.8, 8.3], "r²SCAN+rVV10": [7.6, 8.3, 8.8], "optB88-vdW": [6.2, 7.1, 7.8], "RPBE": [4.6, 5.8, 6.7], "range": [3.0, 2.5, 2.1], "range_without_RPBE": [1.4, 1.2, 1.0]}}, "backward": {"rev-vdW-DF2_zero_point_change_to_the_top_eV": 0.03, "rev-vdW-DF2_prefactor_over_the_top_at_300_°C_per_s": "9.1e+12", "log10_rate_constant_per_s": {"rev-vdW-DF2": [2.8, 4.6, 5.9], "r²SCAN+rVV10": [1.9, 3.8, 5.2], "optB88-vdW": [2.7, 4.5, 5.8], "RPBE": [2.7, 4.5, 5.8], "range": [0.9, 0.8, 0.7], "range_without_RPBE": [0.9, 0.8, 0.7]}}, "from_the_gas": {"about": "Of an ideal gas that is trapped at every collision, and then either leaves or takes this step, on 15 sites a nm². It assumes a free way to where the path begins, which may be a ready hole in the layer, so the real chance may be orders of magnitude lower.", "collisions_per_site_and_s_at_10_Pa": [12000.0, 11000.0, 10000.0], "log10_chance_per_collision_if_the_way_in_is_free": {"rev-vdW-DF2": [-0.1, -0.4, -0.9], "r²SCAN+rVV10": [0.0, 0.0, 0.0], "optB88-vdW": [-0.1, -0.5, -0.9], "RPBE": [-10.1, -9.1, -8.3], "range": [10.1, 9.1, 8.3], "range_without_RPBE": [0.1, 0.5, 0.9]}}}, "in_rev-vdW-DF2": {"apart": {"HCOOH*": "O to 1 Rh", "H*": "H to 3 Rh", "COOH*": "O to 1 Rh; C to 1 Rh"}, "along_the_path": {"before": {"eV_against_the_top_on_the_structures_mesh": -0.47, "parting_C2–H3_Å": 1.1, "bonded": "O to 1 Rh"}, "top": {"eV_against_the_top_on_the_structures_mesh": 0.0, "parting_C2–H3_Å": 1.26, "bonded": "O to 1 Rh; C to 1 Rh; H to 1 Rh"}, "after": {"eV_against_the_top_on_the_structures_mesh": -0.67, "parting_C2–H3_Å": 2.38, "bonded": "O to 1 Rh; C to 1 Rh; H to 3 Rh"}}, "at_the_top": {"bonds_to_the_slab_Å": {"O1–Rh(s)": [2.14], "C2–Rh(s)": [2.14], "H3–Rh(s)": [1.77]}, "own_bonds_Å": {"O1–C2": 1.26, "C2–H3": 1.26, "C2–O4": 1.33, "O4–H5": 0.99}, "bader_charge_e": -0.07, "bader_charges_e": {"O1": -1.04, "C2": 1.35, "H3": 0.07, "O4": -1.05, "H5": 0.61}, "work_function_eV": {"the_layer_alone": 6.9, "with_it": 6.38}, "wavenumbers_cm-1": "146i 91 133 176 233 307 580 629 870 1060 1197 1266 1438 1677 3490", "to_the_nearest_spectators_Å": ["H5–O(l) 2.34", "O4–O(l) 3.22", "H3–C(l) 3.44"], "structure_Å": "O1 0.00 0.00 1.96; C2 0.80 -0.97 1.94; H3 0.41 -2.12 1.62; O4 1.75 -1.12 2.87; H5 1.84 -0.27 3.36; Rh(s) -0.35 0.44 -0.11; Rh(s) 1.03 -1.83 -0.01; O(l) 2.39 1.86 2.55; O(l) 4.94 -0.99 2.51; C(l) -2.98 -2.62 1.35"}}, "notes": ["On the clean face, the saddle's mode hardly changes the reacting C–H distance, so it's mainly another motion, such as a turn, a slide or an approach to the slab."], "doubts": ["The barrier to getting through the layer from the gas has no estimate here, and may be what limits this step."], "run_times": ["a search for a fragment's layers with the learned potential PET-MAD (104 atoms): 1,546 s on 16 vCPUs (AMD EPYC).", "anneals by molecular dynamics, and relaxations with a learned potential, and not DFT (76 atoms): 81 s on one shared H100.", "relaxations with a learned potential, and not DFT (76 atoms): 2 s on one shared H100.", "rev-vdW-DF2 relaxation of a slab in our DFT code, 4 runs (76 atoms): 43 to 188 s each on 16 vCPUs (AMD EPYC).", "rev-vdW-DF2 single point on a slab in our DFT code, with a search for lower electronic states, 3 runs (76 to 81 atoms): 25 to 359 s each on 16 vCPUs (AMD EPYC, Intel Xeon).", "a search for a fragment's poses with the learned potential PET-MAD (69 atoms): 564 s on 16 vCPUs (AMD EPYC).", "a search for a step's saddles with the learned potential PET-MAD, 2 runs (69 to 81 atoms): 1,164 to 3,094 s each on 16 vCPUs (AMD EPYC, Intel Xeon).", "a search for a fragment's poses among spectators with the learned potential PET-MAD (81 atoms): 527 s on 16 vCPUs (Intel Xeon).", "rev-vdW-DF2 search for a saddle and its ends in our DFT code, with the learned potential PET-MAD choosing the steps (81 atoms): 1,098 s on 16 vCPUs (AMD EPYC).", "r²SCAN+rVV10 single point on a slab in our DFT code, with a search for lower electronic states, 2 runs (76 to 81 atoms): 157 to 509 s each on 16 vCPUs (AMD EPYC, Intel Xeon).", "optB88-vdW single point on a slab in our DFT code, with a search for lower electronic states, 2 runs (76 to 81 atoms): 47 to 121 s each on 16 vCPUs (AMD EPYC, Intel Xeon).", "RPBE single point on a slab in our DFT code, with a search for lower electronic states, 2 runs (76 to 81 atoms): 51 to 70 s each on 16 vCPUs (AMD EPYC, Intel Xeon).", "rev-vdW-DF2 force constants of an adsorbate by finite differences in our DFT code (81 atoms): 1,135 s on 16 vCPUs (AMD EPYC)."]}